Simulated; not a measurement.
{"film": "amorphous In–Ga–Zn oxide (In:Ga:Zn = 5:1:3)", "defect": "one added H", "method": "Plane-wave PAW DFT in VASP 6.6.1, with the potentials In_d, Ga_d_GW, Zn, O and H, at 450 eV, in a periodic amorphous cell of about 72 metal atoms, made self-consistent at the one k-point (¼, ¼, ¼). Each run begins with a rough one in PBEsol, which in a charged cell gives a BRMIX warning, as it starts from neutral atoms. Every run is a single point at a structure that r²SCAN relaxed in our DFT code, in a cell that a learned potential had quenched. A defect's structure is a minimum from a search about one site. It needn't be the lowest there, nor its charge the stable one. The cell has one defect for about 100 O, and a uniform background cancels any charge. Its O are matched to the perfect film's by the least movement, which also names any vacant site, and a distance from the defect is from the nearest of that site and its H. r²SCAN and LAK are meta-GGAs, and HSE06 is a screened hybrid. A quadrupole coupling, as NMR sees it, is C_Q = eQV_zz/h, where V_zz is the largest principal value in size of the electric field gradient at the nucleus, with the atoms at rest and no spin. η is that tensor's asymmetry, from 0 to 1, and near 1 the sign of C_Q means little. Q is 2.85783 for ²H, −25.58 for ¹⁷O, 772 for ¹¹⁵In, 107 for ⁷¹Ga and 122 for ⁶⁷Zn, in mb (Pyykkö, Mol. Phys. 116, 1328, 2018), the last good to 8%. The cores are frozen, so their polarisation is left out. The atoms described are any H, any hydroxyl's O, the nearest metal to any H on metal and, where electrons are trapped, the nearby metal or pair of metals whose spheres gain most s electrons in r²SCAN. Beside an H, those must also match the metals that hold the electrons in our DFT code. If that leaves no O or no metal, the most changed one is added, which is that within 4 Å whose 1s level the defect moves most, up or down. In, Ga and Zn count as bonded to O within 2.65, 2.35 and 2.5 Å, and to H within 2.45, 2.2 and 2.25, and H to O within 1.3.", "film's_making": "The film is modelled by 6 cubic, periodic and stoichiometric cells of 168 atoms, with no surface and no hydrogen of their own. A learned potential cooled each from a melt, at 10 K/ps from 1,900 to 700 K, at no pressure. 2 more of this film's cells were dropped for beginning to crystallise. r²SCAN relaxed the cells to zero pressure, though a cube keeps a shear stress of about 1 GPa, and aged them: it put a vacancy (neutral, and +2) or a proton at each O, or a hydride beside each metal atom, relaxed, undid that and relaxed again, and kept any form that was over 0.04 eV lower with no O–O or metal–metal bond. A wider search can still find lower ones. A sputtered or ALD film isn't made so, and its structure may differ.", "known_errors": "Against PySCF's r²SCAN with all electrons in 11 small molecules, the gradients at In, Ga and Zn were on average 10 to 12% too small with the usual potentials, and 2 to 4% with semicore ones, which free the next s and p shells. With either they were about 4% too small at O, and 3% too large at H. In four cells of amorphous InGaZnO₄, semicore potentials raised In's by 10%, Ga's by 9% and Zn's by 4%. No value here is corrected for that. In five defects' cells with the usual potentials, a cutoff of 600 eV or four k-points moved an element's in r²SCAN by under 1% on average. No larger cell was tried, and no second code has repeated a film.", "lab_check": "Against seven measured couplings of Zn, Ga and O in crystalline oxides and hydroxides, r²SCAN's median miss was 20%, which misses our bar of 15%, LAK's 20% and HSE06's 18%. r²SCAN's were 20 to 26% too small at three Ga, 43% at the one Zn, and up to 17% too large at three O. With semicore potentials, which we tried afterwards, its median miss was 18%. We found none at In or H, or in a film.", "series": "Quadrupole couplings: added H atoms in amorphous In–Ga–Zn oxide (In:Ga:Zn = 5:1:3)", "cell": {"name": "cell 3, site 114", "atoms_with_no_defect": "In40 Ga8 Zn24 O96", "side_Å": 12.96, "film's_density_g/cm³": 6.31}, "charge": "+1", "hydrogen_is": "a hydroxyl", "atoms_within_4_Å_of_the_defect_or_described_below,_by_their_numbers_in_this_cell,_xyz_in_Å": "H 168: 0.00 0.00 0.00; O 114: -0.06 -0.34 -0.92; O 127: -0.47 1.48 1.06; In 30: -0.49 1.60 -1.86; In 18: 1.67 -1.58 -1.39; Zn 57: -1.41 -2.25 -0.90; In 3: -2.58 1.12 0.83; In 37: 1.34 2.51 0.88; O 82: 2.28 -1.82 0.65; O 156: 1.27 2.47 -1.27; O 79: -1.53 -2.47 1.14; O 87: 0.50 -0.30 3.12; O 109: -2.53 1.60 -1.22; Zn 66: -1.10 -1.44 2.71; Ga 40: -0.45 1.29 2.96; O 138: 2.90 1.20 1.20; O 81: 0.29 -3.25 -0.95; O 74: -2.20 0.22 2.69; In 4: 2.52 -0.62 2.37; O 124: -2.24 -1.50 -2.45; O 73: 2.62 0.09 -2.66; O 121: -3.80 -0.54 0.15", "nuclei": [{"nucleus": "²H of atom 168", "is": "a hydroxyl's H", "neighbours_(and_how_many_O_each_metal_has)": "nearest O at 0.983 and 1.88 Å; its O has In at 2.18 Å (6 O), In at 2.20 Å (5 O), Zn at 2.33 Å (5 O)", "C_Q_MHz": {"r²SCAN": 0.242, "LAK": 0.242, "HSE06": 0.244}, "η": {"r²SCAN": 0.02, "LAK": 0.03, "HSE06": 0.02}}, {"nucleus": "¹⁷O of atom 114", "is": "a hydroxyl's O", "neighbours_(and_how_many_O_each_metal_has)": "In at 2.18 Å (6 O), In at 2.20 Å (5 O), Zn at 2.33 Å (5 O); H at 0.983 Å", "from_the_defect_Å": 0.98, "in_the_perfect_film": "Zn at 2.06 Å (5 O), In at 2.09 Å (5 O), In at 2.12 Å (6 O), In at 2.46 Å (5 O)", "moved_from_there_Å": 0.63, "in_the_perfect_film_in_r²SCAN": {"C_Q_MHz": 3.42, "η": 0.66}, "C_Q_MHz": {"r²SCAN": -5.03, "LAK": -5.35, "HSE06": -5.04}, "η": {"r²SCAN": 0.73, "LAK": 0.62, "HSE06": 0.78}}, {"nucleus": "¹¹⁵In of atom 30", "is": "the most changed metal within 4 Å", "neighbours": "O at 2.06, 2.13, 2.15, 2.17 and 2.20 Å; nearest metal In at 3.19 Å", "from_the_defect_Å": 2.5, "in_the_perfect_film": "O at 2.06, 2.09, 2.15, 2.19 and 2.31 Å; nearest metal In at 3.18 Å", "moved_from_there_Å": 0.17, "in_the_perfect_film_in_r²SCAN": {"C_Q_MHz": 329, "η": 0.27}, "C_Q_MHz": {"r²SCAN": 190, "LAK": 186, "HSE06": 196}, "η": {"r²SCAN": 0.77, "LAK": 0.8, "HSE06": 0.81}}], "other_atoms_within_4_Å": {"columns": "the atom (and its neighbours), its distance from the defect in Å, C_Q in MHz in the perfect film in r²SCAN, the same here in r²SCAN, LAK and HSE06, and η here in r²SCAN", "rows": ["O 127 (In2Ga) 1.88 5.32 4.09 3.74 4.36 0.49", "In 18 (6 O) 2.68 198 145 143 156 0.29", "Zn 57 (5 O) 2.80 21.0 -24.8 -25.1 -25.6 0.94", "In 3 (5 O) 2.94 -177 -162 -161 -171 0.58", "In 37 (5 O) 2.98 -118 -149 -147 -158 0.23", "O 82 (In3) 2.99 -3.12 -3.06 -2.73 -3.31 0.92", "O 156 (In3) 3.06 4.91 4.84 4.46 5.11 0.17", "O 79 (In2Zn2) 3.12 -3.01 3.12 2.84 3.33 0.92", "O 87 (In2GaZn) 3.17 3.12 3.08 2.93 3.18 0.66", "O 109 (In4) 3.23 0.67 -1.05 -1.01 -1.08 0.75", "Zn 66 (4 O) 3.26 16.2 15.5 15.8 15.9 0.58", "Ga 40 (5 O) 3.26 -24.8 -25.7 -26.0 -26.6 0.26", "O 138 (In3) 3.36 6.11 6.12 5.65 6.44 0.43", "O 81 (In3Zn) 3.40 1.60 1.47 1.34 1.63 0.59", "O 74 (InGaZn2) 3.48 2.19 2.07 -2.05 2.17 0.97", "In 4 (6 O) 3.51 -168 -177 -174 -186 0.14", "O 124 (In2Zn, was In2GaZn) 3.64 2.72 3.07 2.81 3.27 0.89", "O 73 (In3Zn) 3.74 -1.72 -1.86 -1.72 -2.01 0.42", "O 121 (In4) 3.84 0.52 0.87 0.80 0.94 0.07"]}, "run_times": ["r²SCAN ground state, with core levels and field gradients, in VASP, 2 runs (168 to 169 atoms): 543 to 640 s each on 16 vCPUs (Intel Xeon).", "LAK ground state, with core levels and field gradients, in VASP (169 atoms): 1,061 s on 16 vCPUs (Intel Xeon).", "HSE06 ground state, with core levels and field gradients, in VASP (169 atoms): 4,017 s on 16 vCPUs (AMD EPYC)."]}